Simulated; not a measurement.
{"formula": "WCo4Ni15", "space_group": "P4/mmm", "property": "relaxed structure and formation energy", "method": {"name": "r²SCAN", "program": "dft", "known_error": "On magnetic metals in our tests, it missed measured formation enthalpies by 0.08 eV per atom and volumes by 2% on average. Its competing phases and elements may have used any of our builds. Put on one zero, their energies agreed within 0.13 meV per atom in nine of ten, but about one magnetic run in fifty ended in another state."}, "notes": ["A learned potential took the relaxation's first steps, and DFT finished it. No distortion of lower symmetry was looked for, except any that an order of spins or orbitals brings, so the crystal may be unstable against one.", "The values with spin–orbit coupling rest on a further run, with no atom moved and the spins started along c. All the others leave it out.", "The hull is built from a list of measured and predicted phases of these elements, in the same method. Most of those were relaxed by a learned potential and then loosely by DFT, which in a few left the potential's cell as it was.", "In our tests the cohesive energies of 22 transition metals missed by 0.4 eV per atom on average, and a compound carries its elements' errors in proportion.", "The states at the Fermi level are averaged over about 0.1 eV.", "A label such as Co1 counts that element's sites, in the structure's order.", "The formation energy is relative to bcc W, ferromagnetic fcc Co (lower in r²SCAN than its usual form) and ferromagnetic fcc Ni.", "Our list of phases has no other structure of this formula, so none was compared.", "r²SCAN puts the magnetic metals Cr, Fe and Co too low in energy beside many of their compounds, so one that has been made can seem unstable, most of all where that element is among its competing phases. In our tests, the formation energies of CoSb, Co₂P, Zr₂Co, HfCo₂, FeGe, FeSi and Cr₃Si lay about 0.1 to 0.2 eV per atom above measured ones, but those of Pt's alloys with Cr or Fe (CrPt₃, FePt, FePt₃ and Fe₃Pt) lay about as far below.", "r²SCAN can give a metal moments that are too large, or that the real one lacks, and can choose the wrong order."], "caution": "Some of these results are doubtful; see the notes after them.", "structure": {"cell": {"a": 3.523, "c": 17.524}, "sites": [["W", "1a", 0, 0, 0], ["Co", "2g", 0, 0, 0.2058], ["Co", "2g", 0, 0, 0.4012], ["Ni", "1c", 0.5, 0.5, 0], ["Ni", "2e", 0, 0.5, 0.5], ["Ni", "2h", 0.5, 0.5, 0.2031], ["Ni", "2h", 0.5, 0.5, 0.4012], ["Ni", "4i", 0, 0.5, 0.1027], ["Ni", "4i", 0, 0.5, 0.303]], "relaxed_in": "r²SCAN", "before_relaxation": {"source": "a calculated one from the Alexandria database", "space_group": "P4/mmm", "cell": {"a": 3.559, "c": 17.588}, "sites": [["W", "1a", 0, 0, 0], ["Co", "2g", 0, 0, 0.207], ["Co", "2g", 0, 0, 0.4019], ["Ni", "1c", 0.5, 0.5, 0], ["Ni", "2e", 0, 0.5, 0.5], ["Ni", "2h", 0.5, 0.5, 0.2038], ["Ni", "2h", 0.5, 0.5, 0.4016], ["Ni", "4i", 0, 0.5, 0.1032], ["Ni", "4i", 0, 0.5, 0.303]]}}, "values": {"formation_energy_eV_per_atom": 0.019, "energy_above_hull_meV_per_atom": 45, "cohesive_energy_eV_per_atom": 4.81, "band_gap_eV": 0.0, "states_at_fermi_level_per_eV_per_atom": 1.07, "unenhanced_sommerfeld_coefficient_mJ_per_K2_per_mol_of_atoms": 2.53, "density_g_per_cm3": 9.93, "volume_Å3_per_atom": 10.87, "magnetic_order": "antiferromagnetic", "kind_of_order_is_decided_in_this_method": false, "net_moment_μB_per_formula_unit": 0.0, "formation_energy_with_spin_orbit_eV_per_atom": 0.02, "band_gap_with_spin_orbit_eV": 0.0, "states_at_fermi_level_with_spin_orbit_per_eV_per_atom": 1.08, "dimensions_of_bonding": 3, "is_polar": false, "nearest_neighbours_Å": {"Co–Ni": 2.45, "Ni–Ni": 2.46, "W–Ni": 2.49}, "neighbours": {"W": "12 Ni (4 at 2.49 and 8 at 2.52 Å) [cuboctahedron]", "Co1 and Co2": "12 Ni at 2.45 to 2.52 Å [cuboctahedron]", "Ni1": "4 W at 2.49 Å and 8 Ni at 2.52 Å [cuboctahedron]", "Ni2, Ni3 and Ni4": "8 Ni at 2.46 to 2.49 Å and 4 Co at 2.47 to 2.49 Å [cuboctahedron]", "Ni5": "8 Ni (6 at 2.49 and 2 at 2.52 Å), 2 W at 2.52 Å and 2 Co at 2.52 Å [cuboctahedron]", "Ni6": "4 Co (2 at 2.45 and 2 at 2.46 Å) and 8 Ni (2 at 2.46, 2 at 2.48 and 4 at 2.49 Å) [cuboctahedron]"}, "shortest_distances_of_other_pairs_Å": {"Co–Co": 3.42, "W–W": 3.52, "W–Co": 3.61}, "lowest_mixture_of_other_formulas": [{"formula": "CoNi8", "space_group": "I4/mmm", "share_of_atoms": 0.45, "formation_energy_eV_per_atom": -0.007, "structure_is_from": "Alexandria"}, {"formula": "CoNi", "space_group": "Pmma", "share_of_atoms": 0.3, "formation_energy_eV_per_atom": -0.024, "structure_is_from": "our own calculations"}, {"formula": "WNi4", "space_group": "I4/m", "share_of_atoms": 0.25, "formation_energy_eV_per_atom": -0.061, "structure_is_from": "the Materials Project"}], "energy_above_that_mixture_meV_per_atom": 45}, "notes_on_the_results": {"notes": ["The magnetic order is undecided, since the lowest states are too close to rank with confidence."]}, "run_times": {"relaxation_and_ground_state": ["The learned potential PET-OMat, first guess at the structure, which DFT may not use (20 atoms): 12 s on 4 vCPUs (AMD EPYC).", "r²SCAN single point, 2 runs (20 atoms): 27 s (256 k-points, light settings) and 39 s (50 k-points, spin-polarised) on 4 vCPUs (Intel Xeon).", "r²SCAN single point, 40 runs (spin-polarised): from 19 s (20 atoms, 256 k-points, light settings) to 11 min (40 atoms, 128 k-points, light settings) on 16 vCPUs (Intel Xeon), summing to 58 min.", "r²SCAN relaxation, 3 runs (spin-polarised): from 46 s (20 atoms, 256 k-points, 5 steps) to 2.5 min (40 atoms, 128 k-points, 4 steps) on 16 vCPUs (Intel Xeon), summing to 4.4 min.", "r²SCAN single point, 2 runs (spin-polarised, light settings): 3.5 min (20 atoms, 256 k-points) and 39 min (40 atoms, 128 k-points) on 32 vCPUs (Intel Xeon).", "r²SCAN single point, 8 runs (spin-polarised, light settings): from 4.6 min (20 atoms, 256 k-points) to 12 min (40 atoms, 128 k-points) on 16 vCPUs (Intel Xeon), summing to 71 min.", "r²SCAN single point with band energies (40 atoms, 484 k-points, bands at 92 k-points, spin-polarised): 6.0 min on 16 vCPUs (Intel Xeon).", "r²SCAN single point with density of states (40 atoms, 64 k-points, 512-point k-mesh for the density of states, spin-polarised): 1.9 min on 16 vCPUs (Intel Xeon).", "r²SCAN+SOC single point with density of states (40 atoms, 64 k-points, 512-point k-mesh for the density of states): 11 min on 16 vCPUs (Intel Xeon).", "Together these used 63 vCPU-hours."]}}